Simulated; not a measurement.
{"formula": "Cs2PBr5", "space_group": "I4mm", "property": "band gap", "method": {"name": "HSE06, without phonons or spin–orbit coupling, but for the values that name the coupling", "program": "dft", "known_error": "In our tests on 150 semiconductors to which it gave 1 to 4 eV, HSE06 missed the measured gap by 0.3 eV on average, and was up to about 1 eV too narrow in ionic ones."}, "notes": ["Coordinates of k are in the reciprocal axes of the conventional cell."], "structure": {"cell": {"a": 7.839, "c": 9.705}, "sites": [["Cs", "4b", 0, 0.5, 0], ["P", "2a", 0, 0, 0.234], ["Br", "2a", 0, 0, 0.001], ["Br", "8c", 0.2338, 0.2338, 0.2498]], "relaxed_in": "r²SCAN+rVV10", "starting_structure": "a calculated one from the Alexandria database"}, "values": {"band_gap_eV": 3.09, "gap_type": "indirect", "valence_top_at": "zone-boundary point k = (0.5, 0.5, 0.5)", "conduction_bottom_at": "zone-boundary point k = (0.5, 0, 0.5)", "least_direct_gap_eV": 3.36, "least_direct_gap_at": "zone-boundary point k = (0.5, 0, 0.5)", "band_gap_with_spin_orbit_eV": 3.07}, "ground_state": {"method": "r²SCAN+rVV10", "program": "dft", "energy_above_hull_meV_per_atom": 36, "band_gap_eV": 2.5, "magnetic_order": "none"}, "notes_on_the_results": {"notes": ["The gap with spin–orbit coupling is HSE06's, less the 0.02 eV that the coupling takes from the gap in r²SCAN on this structure."]}, "run_times": {"this_property": ["HSE06 single point with band energies (8 atoms, 3×3×3 k-mesh, bands at 4 k-points): 14 s on 16 vCPUs (Intel Xeon).", "r²SCAN single point, 2 runs (8 atoms): 8 s (3×3×3 k-mesh) and 12 s (5×5×5 k-mesh) on 4 vCPUs (Intel Xeon).", "r²SCAN single point with band energies, 2 runs (8 atoms, 3×3×3 k-mesh): 17 s (bands at 28 k-points) and 21 s (bands at 39 k-points) on 4 vCPUs (Intel Xeon).", "r²SCAN+SOC single point with band energies (8 atoms, 3×3×3 k-mesh, with a search for the band edges over many further k-points): 23 s on 16 vCPUs (Intel Xeon).", "Together these used 14 vCPU-minutes.", "Of these, the runs added for a study of the band edges with spin–orbit coupling (methods run: r²SCAN, r²SCAN+SOC) used 10 vCPU-minutes.", "A calculation may also rest on runs that weren't added for it."]}}